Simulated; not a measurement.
{"formula": "K2FeNpO6", "space_group": "Fm-3m", "property": "relaxed structure and formation energy", "method": {"name": "r²SCAN+U (U = 2.5 eV on Fe)", "program": "dft", "known_error": "On oxides and halides with a U in our tests, it missed measured formation enthalpies by 0.03 eV per atom and volumes by 1% on average."}, "notes": ["A learned potential took the relaxation's first steps, and DFT finished it. No distortion of lower symmetry was looked for, except any that an order of spins or orbitals brings, so the crystal may be unstable against one.", "The values with spin–orbit coupling rest on a further run, with no atom moved and the spins started along c. All the others leave it out. With Pa to Cm we haven't tested the coupling's effect on the formation energy against measurement, and it can differ much between functionals and between programs.", "The hull is built from a list of measured and predicted phases of these elements, in the same method. Most of those were relaxed by a learned potential and then loosely by DFT, which in a few left the potential's cell as it was.", "The energies of the metals with a U, and of O₂, F₂ and Cl₂, each have a shift that is fitted to measured formation enthalpies.", "The formation energy is relative to bcc K, Fe's fitted energy, α-Np and O₂'s fitted energy.", "Our list of phases has no other structure of this formula, so none was compared.", "Neptunium has no stable isotope, so this crystal is radioactive.", "Its gap is called direct or indirect in the zone of the magnetic cell, which is twice as large as the crystal's primitive cell and folds its bands.", "In our tests on oxides, the gap in r²SCAN with a U missed measured ones by 0.5 eV on average, and was about as often too wide as too narrow.", "With spin–orbit coupling a gap in r²SCAN+U is usually too narrow, so it needn't be nearer the real one than the gap without.", "r²SCAN+U can choose the wrong magnetic order, or give one to a crystal that really has none."], "values": {"formation_energy_eV_per_atom": -2.347, "energy_above_hull_meV_per_atom": 44, "band_gap_eV": 0.8, "gap_is_direct": true, "least_direct_gap_eV": 0.8, "density_g_per_cm3": 5.83, "volume_Å3_per_atom": 13.31, "magnetic_order": "antiferromagnetic", "kind_of_order_is_decided_in_this_method": true, "net_moment_μB_per_formula_unit": 0.0, "formation_energy_with_spin_orbit_eV_per_atom": -2.387, "band_gap_with_spin_orbit_eV": 0.63, "dimensions_of_bonding": 3, "is_polar": false, "nearest_neighbours_Å": {"Np–O": 2.02, "Fe–O": 2.03, "K–O": 2.87}, "neighbours": {"K": "12 O at 2.87 Å [KO₁₂ cuboctahedron]", "Fe": "6 O at 2.03 Å [FeO₆ octahedron]", "Np": "6 O at 2.02 Å [NpO₆ octahedron]", "O": "1 Np at 2.02 Å, 1 Fe at 2.03 Å and 4 K at 2.87 Å"}, "shortest_distances_of_other_pairs_Å": {"K–Fe": 3.51, "K–Np": 3.51}, "lowest_mixture_of_other_formulas": [{"formula": "K2NpO4", "space_group": "I4/mmm", "share_of_atoms": 0.7, "formation_energy_eV_per_atom": -2.807, "structure_is_from": "the Materials Project"}, {"formula": "Fe2O3", "space_group": "R-3c", "share_of_atoms": 0.25, "formation_energy_eV_per_atom": -1.703, "structure_is_from": "the Materials Project"}, {"formula": "O2", "share_of_atoms": 0.05}], "energy_above_that_mixture_meV_per_atom": 44}, "structure": {"cell": {"a": 8.105}, "sites": [["K", "8c", 0.25, 0.25, 0.25], ["Fe", "4a", 0, 0, 0], ["Np", "4b", 0.5, 0.5, 0.5], ["O", "24e", 0.2508, 0, 0]], "relaxed_in": "r²SCAN+U (U = 2.5 eV on Fe)", "before_relaxation": {"source": "a calculated one from the Alexandria database", "space_group": "Fm-3m", "cell": {"a": 8.194}, "sites": [["K", "8c", 0.25, 0.25, 0.25], ["Fe", "4a", 0, 0, 0], ["Np", "4b", 0.5, 0.5, 0.5], ["O", "24e", 0.2515, 0, 0]]}}, "notes_on_the_results": {"notes": ["Through its 6 O, Fe shares corners with 6 Np. Through its 6 O, Np shares corners with 6 Fe. That count leaves out K.", "Occupations of the d shells' natural orbitals, out of 1 for each spin, with U = 2.5 eV on Fe: Fe, majority 0.99 × 3, 0.98 × 2 and minority 0.26, 0.25, 0.10 × 2, 0.09."]}, "run_times": {"relaxation_and_ground_state": ["The learned potential PET-OMat, first guess at the structure, which DFT may not use (10 atoms): 7 s on 4 vCPUs (AMD EPYC).", "r²SCAN+U single point, 12 runs: from 8 s (10 atoms, 5×5×5 k-mesh, light settings) to 34 s (20 atoms, 54 k-points, spin-polarised, light settings) on 4 vCPUs (Intel Xeon), summing to 3.9 min.", "r²SCAN+U single point (20 atoms, 216 k-points, spin-polarised): 18 s on 16 vCPUs (AMD EPYC).", "r²SCAN+U relaxation (10 atoms, 5×5×5 k-mesh, spin-polarised, 5 steps): 33 s on 4 vCPUs (Intel Xeon).", "r²SCAN+U single point with band energies, 3 runs (20 atoms, spin-polarised): from 14 s (75 k-points, bands at 11 k-points) to 33 s (216 k-points, bands at 26 k-points) on 16 vCPUs (AMD EPYC), summing to 78 s.", "r²SCAN+U+SOC single point with band energies, 2 runs (20 atoms, 75 k-points): 1.9 min (bands at 11 k-points) and 4.3 min (with a search for the band edges over many further k-points) on 16 vCPUs.", "Together these used 2.4 vCPU-hours."]}}